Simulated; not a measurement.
{"formula": "C15H15NO4", "space_group": "P-1", "property": "refractive index and optical absorption", "method": {"name": "r²SCAN+rVV10 by independent particles, moved to HSE06's gap, without excitons, local fields, phonons or spin–orbit coupling", "program": "dft", "known_error": "In our tests on three crystals of molecules or rare-gas atoms the refractive index was 6 to 9% too high, partly because their relaxed cells are denser than the measured ones."}, "notes": ["Local fields, which are strong in a molecule or a molecular ion, would lower the index most along its bonds, and can halve the birefringence, though they hardly changed a carbonate's.", "The onsets rest on HSE06's gap, which is too narrow in such crystals, and leave out excitons, which lower a real edge and so take back much of that error, or reverse it. In our two tests, that gap lay 0.3 and 0.4 eV above the measured edge of absorption.", "Coordinates of k are in the reciprocal axes of the conventional cell."], "caution": "Some of these results are doubtful; see the notes after them.", "values": {"refractive_index_at_long_wavelengths": 1.78, "electronic_permittivity": 3.17, "refractive_index_at_589_nm": 1.85, "refractive_index_at_589_nm_by_polarisation": {"at 32° from a": 1.64, "at 48° from c": 1.9, "at 34° from b": 1.99}, "birefringence_at_long_wavelengths": 0.292, "birefringence_at_589_nm": 0.344, "abbe_number": null, "onset_of_direct_absorption_at_1_per_μm_eV": 2.98, "onset_above_band_gap_eV": 0.67, "onset_of_direct_absorption_at_10_per_μm_eV": 4.4, "direct_absorption_at_589_nm_per_μm": 0, "efficiency_of_an_ideal_solar_cell_0.5_μm_thick_by_direct_absorption_percent": 3.5}, "structure": {"cell": {"a": 4.265, "b": 11.771, "c": 12.747, "alpha": 84.47, "beta": 82.96, "gamma": 86.13}, "sites": [["C", "2i", -0.0297, 0.2753, 0.3645], ["C", "2i", 0.0326, 0.8904, 0.7318], ["C", "2i", 0.009, 0.0602, 0.824], ["C", "2i", 0.1218, 0.7745, 0.7188], ["C", "2i", 0.1118, 0.9475, 0.8174], ["C", "2i", 0.1707, 0.8807, 0.251], ["C", "2i", 0.1525, 0.0508, 0.3448], ["C", "2i", 0.1638, 0.6141, 0.0543], ["C", "2i", 0.1507, 0.2097, 0.4359], ["C", "2i", 0.1916, 0.4225, 0.7909], ["C", "2i", 0.2538, 0.9343, 0.3342], ["C", "2i", 0.3065, 0.8864, 0.8972], ["C", "2i", 0.3379, 0.3747, 0.6923], ["C", "2i", 0.3508, 0.7101, -0.0013], ["C", "2i", 0.4487, 0.5689, 0.3742], ["H", "2i", 0.0946, 0.6355, 0.6249], ["H", "2i", -0.0093, 0.5919, 0.0047], ["H", "2i", 0.0676, 0.1054, 0.8888], ["H", "2i", 0.2486, 0.7922, 0.2437], ["H", "2i", 0.2582, 0.7244, 0.7748], ["H", "2i", 0.225, 0.2475, 0.5026], ["H", "2i", 0.3172, 0.5387, 0.0731], ["H", "2i", 0.2712, 0.2905, 0.6787], ["H", "2i", 0.3629, 0.9456, 0.9528], ["H", "2i", 0.336, 0.6056, 0.4451], ["H", "2i", 0.4885, 0.922, 0.4566], ["H", "2i", 0.381, 0.4856, 0.3579], ["H", "2i", 0.4885, 0.747, 0.0533], ["H", "2i", 0.5317, 0.8516, 0.8585], ["H", "2i", 0.5201, 0.6761, 0.9354], ["O", "2i", -0.0025, 0.3484, 0.8476], ["O", "2i", 0.1394, 0.7938, 0.9544], ["O", "2i", 0.2392, 0.5149, 0.8192], ["O", "2i", 0.4307, 0.8752, 0.4028], ["N", "2i", 0.2409, 0.1013, 0.4271]], "relaxed_in": "r²SCAN+rVV10", "starting_structure": "a measured one from the Crystallography Open Database"}, "ground_state": {"method": "r²SCAN+rVV10", "program": "dft", "energy_above_hull_meV_per_atom": 225, "magnetic_order": "none"}, "notes_on_the_results": {"notes": ["Every transition is moved up by 0.71 eV, which makes the least direct gap 2.96 eV, as in HSE06. The band gap in HSE06 is 2.32 eV, and without phonons nothing is absorbed between the two.", "The transition across r²SCAN+rVV10's least direct gap, at the zone-boundary point k = (0.5, 0, 0), is forbidden or nearly so: its Kane energy 2|p|²/m is under 0.01 eV. The first transition at that point whose mean Kane energy is 1 eV or more lies 1.41 eV higher.", "Some polarisation reaches 1 per μm at 2.96 eV, and at 4.59 eV all of them do, a spread of 1.63 eV. The first polarisation lies at 41° from a and the last at 21° from a, 62° apart. In between, the strongest absorption falls back to 0.94 per μm, at 4.32 eV.", "Up to 10 eV, the mean ε₂, smoothed by 0.1 eV, has 6 peaks, of which the lowest in energy and the most prominent are 0.75 at 3.2 eV, 5.4 at 4.8 eV, 3.0 at 5.7 eV and 1.3 at 7.9 eV.", "The mean index rises by 0.0662 from 656 to 486 nm, for an Abbe number of 12.8, which doesn't count, since with phonons the crystal would absorb some of that light across its indirect gap.", "Sunlight (AM1.5G) offers 8.7 mA/cm² above the band gap of 2.32 eV, of which a film 500 nm thick on a mirror, with no reflection at its front, absorbs 1.9 by direct transitions. With only the radiative loss of a perfect absorber with that gap, a film's efficiency would be 3.5%. With so indirect a gap a real film also absorbs with a phonon's help, as silicon does, and could be far more efficient.", "The remaining notes are on the crystal's structure and ground state.", "Its volume ends 9% smaller than in the measured structure from which it began. The calculation leaves out thermal and zero-point expansion.", "In our tests on crystals of molecules, so narrow a gap in r²SCAN+rVV10 was typically 25 to 40% narrower than HSE06's, which may itself be too narrow."]}, "run_times": {"this_property": ["HSE06 single point with band energies (70 atoms, 20 k-points, bands at 5 k-points): 62 s on 32 vCPUs (Intel Xeon).", "r²SCAN+rVV10 single point with independent-particle optics (70 atoms, 28 k-points, 264 bands, k·p interpolation between the k-points): 90 s on 16 vCPUs (Intel Xeon).", "r²SCAN+rVV10 single point with independent-particle optics (70 atoms, 28 k-points, 1 k-point for the optics, 89 empty bands): 32 s on 16 vCPUs (AMD EPYC).", "Together these used 66 vCPU-minutes."]}}